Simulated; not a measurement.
{"formula": "RuS2", "space_group": "Pa-3", "property": "point defect", "of": {"defect": "P on S's site"}, "method": {"name": "DD-RSH-CAM supercell at one k-point, with the atoms held where r²SCAN left them after a search in PBEsol, and corrected for its size", "program": "VASP 6.6.1, with our DFT code for the band gap and the permittivities, and pydefect 0.10.1 for the correction", "known_error": "Four deep acceptors' levels were 0.4 to 1.2 eV deeper than measured."}, "notes": ["Charges from +1 to −1 were calculated, in a supercell of 48 atoms whose images lie 9.8 Å apart. There, at one mean-value k-point, away from Γ, VASP relaxed six defect structures with PBEsol, and then, with r²SCAN, the best at each charge that the defect held. A relaxation stops, often at its first step in the second functional, once it is predicted to gain under 4 meV more in the first or 8 meV in the second, and that gain is counted. One that runs out of steps may have up to 50 meV left. The size correction (after Kumagai and Oba) uses a static permittivity of 17.5.", "Only the nearest neighbours are listed, so longer bonds may be left out."], "caution": "Some of these results are doubtful; see the notes after them.", "structure": {"cell": {"a": 5.632}, "sites": [["Ru", "4a", 0, 0, 0], ["S", "8c", 0.3879, 0.3879, 0.3879]], "relaxed_in": "r²SCAN", "starting_structure": "a measured one from the Crystallography Open Database"}, "values": {"host_band_gap_eV": 1.65, "stable_charges": [0, -1], "transition_levels": [{"charges": "0/-1", "above_valence_band_eV": null, "below_conduction_band_eV": null}]}, "ground_state": {"method": "r²SCAN", "program": "our DFT code", "energy_above_hull_meV_per_atom": 0, "magnetic_order": "none"}, "notes_on_the_results": {"notes": ["VASP then ran DD-RSH-CAM on two of the defect's structures and on the perfect cell, with the atoms held. Those are the states that were stable in r²SCAN or might become so, and the hybrid hasn't tested any other charge. The valence-band top is the perfect cell's highest level, moved by r²SCAN's step from its k-point to the true top, and the gap of 1.6 eV is DD-RSH-CAM's by our DFT code. DD-RSH-CAM's share of exact exchange falls from 100% at short range to 7% at long range, which is the inverse of the crystal's electronic permittivity, and is half way between at 0.3 Å. Where a band edge is made of d levels whose shell isn't full, DD-RSH-CAM's gap can be far too wide: by 1 to 3 eV in the monoxides from MnO to NiO (Liu et al., 2020, J. Phys.: Condens. Matter 32, 015502). In our tests it is 0.7 eV too wide in TiO₂, whose shell is empty, and in LiCoO₂, whose cobalt has no moment, it is 6.5 eV where HSE06 gives 4.2.", "A carrier is widely spread in the hybrid. In so small a cell its exchange with itself and the size correction then make its level too deep, so that isn't settled. In our tests such acceptors came out 0.15 to 0.35 eV deeper than measured.", "As the Fermi level rises through the gap, the defect's charge goes from 0 to −1. (0/−1) isn't settled, and came out 0.58 eV above the valence-band top and 1.06 eV below the conduction-band bottom. No positive state was found to be stable in the gap.", "Counting from the valence-band top, the study from r²SCAN's energies, in HSE06's gap of 1.7 eV, has (0/−1) shallow, about 0.056 eV from the valence-band top by a hydrogen-like model.", "At a charge of −1, it has 1 S at 2.16 Å and 3 Ru at 2.37 Å, where S had 1 S at 2.19 Å and 3 Ru at 2.36 Å. At a charge of 0, with one unpaired electron and 56% of the atoms' spin on three Ru, it has 1 S at 2.16 Å and 3 Ru at 2.33 to 2.39 Å, where S had 1 S at 2.19 Å and 3 Ru at 2.36 Å.", "At a charge of 0, DD-RSH-CAM leaves a force of 0.9 eV/Å, net of any in the perfect cell, on an atom, so that state might gain up to some tenths of an eV by relaxing. At a charge of 0 a carrier has a wide orbital, which in so small a cell gains up to 0.15 eV too much by exchange with itself, so it may be bound that much less.", "The remaining notes are on the crystal's structure and ground state.", "An estimate puts this formula's other structure higher. It rests on a stored DFT result in ABINIT's r²SCAN, shifted by a fit to the scale of our DFT code's r²SCAN. Only the shift depends on a structure that a learned potential relaxed.", "At its size, the gap in r²SCAN is typically 20 to 40% too narrow, by our tests, and can be under half the real one."]}, "run_times": {"this_property": ["Our DFT code, r²SCAN DFPT permittivity and Born charges with their ground state (12 atoms, 128 k-points, further k-points of its own for the field's response): 13 s on 16 vCPUs (AMD EPYC).", "Our DFT code, RPA@r²SCAN dielectric matrix at one q-point with its ground state (12 atoms, 4 k-points, 745 empty bands, 150 eV screening cutoff): 8 s on 16 vCPUs (AMD EPYC).", "Our DFT code, DD-RSH-CAM single point (12 atoms, 5×5×5 k-mesh): 35 s on 16 vCPUs (AMD EPYC).", "Our DFT code, DD-RSH-CAM's screened stand-in single point with band energies (12 atoms, 5×5×5 k-mesh, bands at 3 k-points): 57 s on 16 vCPUs (AMD EPYC).", "Our DFT code, r²SCAN single point (12 atoms, 54 k-points): 6 s on 4 vCPUs (AMD EPYC).", "Our DFT code, HSE06 single point with band energies (12 atoms, 5×5×5 k-mesh, bands at 3 k-points): 54 s on 16 vCPUs (AMD EPYC).", "Our DFT code, r²SCAN single point with band energies (12 atoms, 5×5×5 k-mesh, bands at 4 k-points): 6 s on 4 vCPUs (AMD EPYC).", "Our DFT code, r²SCAN DFPT Γ-point phonons, permittivity and Born charges with their ground state (12 atoms, 128 k-points, further k-points of its own for the field's response): 30 s on 16 vCPUs (AMD EPYC).", "pydefect, finite-size charge corrections, 7 runs: 2 to 3 s each on 4 vCPUs (AMD EPYC), summing to 17 s.", "Its runs, timed or not, include those on the perfect crystal, and the semilocal search for the defect's structures."]}}